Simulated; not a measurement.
{"formula": "BaZnAl2", "space_group": "R3m", "property": "optical response and colour of a metal", "method": {"name": "r²SCAN", "program": "dft", "known_error": "In our tests on 21 metals, its reflectance near 633 nm missed the measured one by 4 percentage points in the median, but by 19 to 28 in copper, TiN and AuAl₂, and in an earlier test by 38 in VN."}, "notes": ["The spectrum is that of independent particles, without local fields or spin–orbit coupling. The free electrons' damping isn't calculated, but taken as 0.1 eV. The transitions between bands are smeared by 0.1 eV, and their lifetimes, which would smooth peaks and dips, are left out.", "A reflectance is a flat surface's at normal incidence, and the colour is that of its mirror reflection in daylight. They and ε are means over polarisations. The film is free-standing and has that mean ε, and the sunlight is AM1.5G. The sphere is far smaller than the wavelength, and a value for a range is a mean over photon energy. The dip is the lowest clear local minimum from 390 to 750 nm, and its place is only rough.", "The lowest plasmon is taken as the first energy at which ε₁ rises through zero with an ε₂ under 2, or under 5 if that zero is sharp. The strongest peak of energy loss can lie far higher. Over 8 eV ε₁ often grazes zero, so the plasmon can be many eV wide, and another zero could have counted. Its energy hasn't been tested against measurement."], "values": {"unscreened_plasma_energy_of_free_electrons_eV": 3.75, "least_unscreened_plasma_energy_over_polarisations_eV": 2.93, "polarisation_of_plasmon_and_onset": "across c", "lowest_plasmon_eV": 10.43, "interband_onset_eV": null, "reflectance_percent": {"450 nm": 48, "550 nm": 59, "633 nm": 54, "650 nm": 52}, "permittivity_at_633_nm": {"ε1": -1.6, "ε2": 25}, "dip_in_reflectance": {"wavelength_nm": 460, "reflectance_percent": 48}, "interband_ε2": {"0.5 eV": 25, "0.75 eV": 67, "1 eV": 46, "1.25 eV": 25, "1.5 eV": 17, "2 eV": 25, "3 eV": 13, "5 eV": 4.4}, "plasmonic_quality_−ε1/ε2_at_633_nm": 0.06, "colour_CIELAB": {"L*": 80, "a*": -5, "b*": 7, "C*": 8}, "sunlight_absorbed_by_an_opaque_piece_percent": 42, "daylight_through_a_10_nm_film_percent": 25, "width_of_hyperbolic_range_eV": 0.0, "absorption_of_a_small_sphere_in_water_um2_per_um3": {"400 to 700 nm": 13, "700 to 1350 nm": 7.2}, "mean_interband_ε2_from_800_to_2500_nm": 39}, "structure": {"cell": {"a": 4.404, "c": 18.623}, "sites": [["Ba", "3a", 0, 0, 0], ["Zn", "3a", 0, 0, 0.1954], ["Al", "3a", 0, 0, 0.5183], ["Al", "3a", 0, 0, 0.7942]], "relaxed_in": "r²SCAN", "starting_structure": "a calculated one from the Alexandria database"}, "ground_state": {"method": "r²SCAN", "program": "dft", "energy_above_hull_meV_per_atom": 91, "magnetic_order": "none"}, "notes_on_the_results": {"notes": ["The free electrons' plasma energy is 3.75 eV (4.1 across c and 2.9 along c). The plasmon is given for light polarised across c, where the crystal conducts best. That polarisation's ε₁ first rises through zero at 0.46 eV, but with an ε₂ of 38 that is too damped to count as a plasmon. The lowest zero that is sharp, or has little loss, is the plasmon at 10.43 eV.", "Up to 8 eV, the mean ε₂ of the transitions between bands has local peaks of 67 at 0.8 eV, 25 at 2.0 eV and 14 at 2.9 eV. For light polarised across c, the ε₂ of the transitions between bands is already over 1 at 0.3 eV, the lowest energy that is looked at, so no onset is given. A clear window, in which it stays under 1 just above the plasmon, is looked for only where the plasmon lies under 5 eV.", "At 633 nm, by axis, ε is −5.7 + 33i across c and 6.8 + 8.0i along c. Depending on the polarisation, it reflects 65% across c and 32% along c, a contrast of 32 points by the unrounded values.", "Between 0.5 and 5 eV, a small sphere of it in water absorbs with its most prominent peak at 1.38 eV, where its cross-section for each volume is 13 μm² per μm³ and ε is −2.0 + 4.9i for the polarisation that absorbs most. By 5 eV that cross-section has risen further, to 140. The sphere's plasmon needs ε₁ near −3.5 and a small ε₂.", "From 1.45 eV to 4.23 eV, ε₁ is negative for one polarisation and positive for another, and that is the widest of several such stretches. But to count as hyperbolic it has to be larger in size than ε₂ in both, and no such range is 0.05 eV wide. Within that stretch it comes nearest at 2.44 eV, where ε is −12 + 12i across c and 7.2 + 7.5i along c."]}, "run_times": {"this_property": ["r²SCAN single point with independent-particle optics (4 atoms, 675 k-points, 50 bands, k·p interpolation between the k-points): 50 s on 4 vCPUs (Intel Xeon)."]}}